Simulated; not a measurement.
{"material": "amorphous La₆₅Al₃₅ oxide", "nominal_atomic_percent": {"Al": 14.0, "La": 26.0, "O": 60.0}, "how_its_cells_were_made": "The learned potential PET-MAD-S 1.6 cooled 6 melts of about 100 atoms (starting temperature 3800 to 4100 K) at 83 to 89 K/ps, with its pressure corrected to DFT's, to 45% of their starting temperature, and then to 300 K in a few ps. VASP, in r²SCAN+rVV10 without spin, then relaxed each glass's atoms and volume at 0 K. Springs kept the hot anions from pairing. So fast a quench leaves more disorder than a real glass has, and the composition may really crystallise or unmix.", "cell": "Number 3 of 6. One cell's values scatter about the glass's.", "atoms_in_the_cell": {"Al": 14, "La": 26, "O": 60}, "structure": {"method": "A learned potential's quench, last relaxed in r²SCAN+rVV10 by our DFT code.", "cubic_cell_side_angstrom": 11.524, "positions_angstrom": {"Al": [[5.83, 5.12, 0.33], [5.44, 8.13, 1.95], [8.46, 1.28, 9.57], [6.39, 6.92, 9.22], [4.37, 7.99, 7.06], [5.61, 1.21, 8.85], [6.0, 7.23, 4.66], [10.32, 1.95, 3.72], [2.21, 0.16, 11.52], [4.16, 10.85, 1.81], [10.83, 10.19, 4.27], [3.84, 5.45, 5.86], [0.82, 2.62, 1.18], [0.93, 9.73, 9.65]], "La": [[8.06, 1.32, 5.98], [9.29, 4.14, 0.28], [3.45, 8.02, 10.62], [3.71, 4.7, 2.69], [10.53, 10.93, 7.45], [7.61, 4.4, 3.89], [4.74, 2.71, 5.86], [9.09, 7.26, 6.23], [4.76, 10.44, 4.84], [10.35, 11.31, 0.52], [5.84, 2.07, 1.38], [3.7, 4.21, 9.43], [6.77, 10.32, 11.3], [1.0, 8.07, 6.21], [6.66, 9.97, 7.81], [7.86, 10.89, 3.02], [11.5, 2.37, 9.36], [2.83, 0.06, 7.85], [1.7, 0.98, 3.94], [7.95, 4.26, 8.11], [0.36, 5.91, 10.03], [11.45, 4.43, 6.56], [9.11, 7.57, 1.85], [9.37, 8.3, 9.75], [0.23, 5.27, 3.05], [1.59, 8.72, 2.35]], "O": [[0.73, 1.05, 7.61], [2.05, 2.87, 2.41], [8.57, 2.07, 3.75], [8.78, 9.21, 7.67], [5.6, 11.4, 2.61], [1.37, 4.18, 8.69], [2.73, 6.01, 10.5], [11.25, 7.47, 2.47], [10.58, 0.41, 4.7], [0.14, 4.1, 0.52], [4.07, 2.01, 8.6], [2.91, 4.23, 5.02], [11.29, 3.13, 4.57], [10.39, 9.22, 5.64], [5.32, 11.12, 9.49], [7.77, 0.55, 1.01], [5.91, 8.08, 6.2], [5.02, 8.28, 3.64], [10.91, 10.49, 9.81], [3.1, 10.75, 3.16], [11.09, 1.71, 2.14], [1.24, 1.61, 11.3], [7.09, 4.24, 1.21], [3.33, 0.79, 5.53], [4.56, 3.9, 0.39], [6.03, 0.8, 7.16], [10.01, 4.24, 9.26], [6.93, 8.4, 9.97], [0.04, 6.22, 5.23], [3.81, 0.53, 0.63], [9.47, 5.08, 2.49], [4.32, 9.23, 1.06], [7.01, 3.26, 6.02], [9.2, 4.86, 6.25], [9.3, 1.63, 8.0], [2.29, 6.46, 2.57], [11.09, 6.96, 7.94], [2.35, 10.68, 10.07], [5.45, 3.02, 3.44], [3.89, 9.66, 6.95], [7.0, 8.9, 1.84], [9.08, 9.39, 0.2], [9.66, 6.43, 11.27], [8.11, 11.11, 9.48], [5.29, 6.55, 1.22], [7.67, 6.9, 4.2], [7.69, 6.55, 8.13], [6.12, 5.46, 10.15], [1.05, 9.72, 7.88], [1.02, 9.88, 4.34], [4.53, 4.64, 7.27], [10.01, 10.0, 2.76], [1.18, 10.68, 1.02], [5.18, 5.68, 4.69], [7.1, 10.81, 5.22], [3.16, 6.98, 6.34], [4.79, 7.52, 8.69], [1.11, 8.21, 10.46], [9.63, 1.79, 10.78], [6.92, 2.19, 9.56]]}}, "density": {"method": "The volume that VASP's r²SCAN+rVV10 gave after the learned potential's quench.", "known_error": "It was 4% from the measured density (root mean square) in 45 oxide glasses and dense films.", "g_per_cm3": 5.37}, "thermal_conductivity": {"method": "Calculated by the harmonic theory of Allen and Feldman, in r²SCAN+rVV10 without spin, by our plane-wave PAW DFT code. That relaxed the cell's atoms again at its volume, to 0.003 eV/Å, and found its force constants by perturbation theory, at 500 eV and Γ. They were interpolated to 4×4×4 wavevectors, with the long-ranged forces of the Born charges. A mode's diffusivity sums its couplings to the others by the heat flux, and we gave that sum's delta function a Gaussian's standard deviation of 0.95 meV, which is four spacings of the lower half of the modes. The modes have Bose–Einstein statistics, and the structure is frozen at every temperature. Anharmonicity, the long free paths of sound waves, any electrons' heat and a film's interfaces are left out.", "known_error": "It usually reads low, and it failed its check on films. For about 55 bulk oxide glasses at room temperature, it gave a median 0.8 of the measured value, and 0.65 to 1.1 for eight in ten. About a quarter of those were measured as diffusivities, which we multiplied by our own heat capacities. For 19 oxide and nitride films the median was 0.8 too, but that range was 0.5 to 1.6, and it predicted the changes between one laboratory's films no better than assuming none. In–Zn and In–Ga–Zn oxides read 0.45 to 0.75, and no oxide of Hf or Zr could be checked. Other temperatures are nearly unchecked, and the cold values can be much lower still, as Si₃N₄'s was at 100 K.", "cautions": ["Some of these results are doubtful; see the notes after them."], "at_300_k_w_per_m_k": 0.718, "along_x_y_and_z_at_300_k_w_per_m_k": [0.663, 0.778, 0.714], "by_temperature_w_per_m_k": {"100 K": 0.393, "150 K": 0.526, "200 K": 0.616, "250 K": 0.676, "300 K": 0.718, "400 K": 0.769, "500 K": 0.796, "600 K": 0.813}, "notes_on_the_results": {"cautions": ["In this cell, some interpolated modes away from Γ are imaginary, and are left out."]}}, "dielectric_response": {"method": "Perturbation theory in r²SCAN+rVV10 by our DFT code, on a shifted 2×2×2 mesh, with the ions' part from the harmonic modes at Γ. One soft mode can dominate that part in a cell.", "known_error": "These weren't themselves checked against measurements. In 356 oxide cells both constants were a median 2% above those of a method in VASP, whose static constant erred by about 25% against measured oxides. That one was 1.6 to 1.8 times too high for five of nine films with much La or Zr, and only 0.4 to 0.6 of the four highest measured constants, those of Nb₂O₅, SrTa₂O₆, LaLuO₃ and a bismuth borate.", "electronic_dielectric_constant": 3.78, "static_dielectric_constant": 26.1, "mean_born_charges_e": {"Al": 2.6, "La": 3.99, "O": -2.33}}, "run_times": ["r²SCAN+rVV10 relaxation, perturbation theory with a field and Allen–Feldman sums in our DFT code (100 atoms): 597 s on 16 vCPUs (AMD EPYC)."]}